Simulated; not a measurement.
{"formula": "V3Ru2", "space_group": "P4/mmm", "property": "magnetic moments under pressure", "method": {"name": "r²SCAN, from cells of slightly less and more volume with the shape and atoms relaxed, at 0 K", "program": "dft", "known_error": "In our tests of r²SCAN on three strongly magnetic metals, the net moment's fall with pressure was within 12% of the measured one in two of them, but three times too small in YFe₂, and in 29 crystals whose d ln m/d ln V was 1 or more, another meta-GGA found no magnetic order in half, and typically differed by a factor of two in the rest."}, "notes": ["The remaining notes are on the crystal's structure and ground state.", "r²SCAN can give a metal moments that are too large, or that the real one lacks, and can choose the wrong order."], "values": {"log_moment_slope_with_log_volume": 4.9, "hydrostatic_bulk_modulus_GPa": 246}, "structure": {"cell": {"a": 2.975, "c": 15.033}, "sites": [["V", "1a", 0, 0, 0], ["V", "1d", 0.5, 0.5, 0.5], ["V", "2g", 0, 0, 0.2019], ["V", "2g", 0, 0, 0.4038], ["Ru", "2h", 0.5, 0.5, 0.0996], ["Ru", "2h", 0.5, 0.5, 0.3014]], "relaxed_in": "r²SCAN", "starting_structure": "a calculated one, made by putting other elements into a structure from the Materials Project or the Crystallography Open Database and relaxing it with the learned potential PET-OMat"}, "ground_state": {"method": "r²SCAN", "program": "dft", "energy_above_hull_meV_per_atom": 39, "magnetic_order": "antiferromagnetic"}, "notes_on_the_results": {"notes": ["With 2% less and more volume (steps of 0.02 in ln V), and the shape and atoms relaxed, in the same magnetic order, the pressure changes by +5.14 and −4.69 GPa, which is a bulk modulus of 246 GPa. Each 1% of volume changes a by 0.33% and c by 0.35%.", "The integral of the spin density's size, which is 0.38 μB per atom, changes by −9.40% when squeezed and by +10.21% when stretched, so d ln m/d ln V is 4.90."]}, "run_times": {"this_property": ["r²SCAN relaxation in a fixed cell, 5 runs (20 atoms, 324 k-points, spin-polarised): from 49 s (3 steps) to 2.1 min (5 steps) on 16 vCPUs (AMD EPYC), summing to 7.5 min."]}}